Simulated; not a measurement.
{"formula": "SrNpO3", "space_group": "Imma", "property": "Bader charges", "method": {"name": "r²SCAN+U (U = 1 eV on Np), with Bader's analysis of the density", "program": "our DFT code", "known_error": "In our tests on over 100 crystals, our DFT code's and VASP's mean charges of an element differed by 0.01 e in the median, and by about 0.3 e at most, in perchlorates, where our DFT code's match a calculation with all the electrons."}, "notes": ["A Bader charge is not an oxidation state: in a salt it's usually smaller, and in an alloy it also counts how the atoms share the space.", "Our own script averages the atoms' charges, and gives any maximum of the density on a bond between two like atoms of a non-metal or metalloid to those atoms.", "The values leave out spin–orbit coupling.", "The remaining notes are on the crystal's structure and ground state.", "The ground state's moments on neptunium are the spins alone, without the orbital moments that spin–orbit coupling brings. The real moments on neptunium, and their order, may be quite different, or they may vanish.", "With spin–orbit coupling a gap in r²SCAN+U is usually too narrow, so it needn't be nearer the real one than the gap without.", "r²SCAN+U can choose the wrong magnetic order, or give one to a crystal that really has none."], "structure": {"cell": {"a": 6.13, "b": 8.607, "c": 6.106}, "sites": [["Sr", "4e", 0, 0.25, 0.4763], ["Np", "4a", 0, 0, 0], ["O", "4e", 0, 0.25, 0.8846], ["O", "8g", 0.25, 0.0667, 0.25]], "relaxed_in": "r²SCAN+U (U = 1 eV on Np)", "starting_structure": "a calculated one, made by putting other elements into a structure from the Materials Project or the Crystallography Open Database and relaxing it with the learned potential PET-OMat"}, "values": {"mean_charges_e": {"Sr": 1.61, "Np": 2.47, "O": -1.36}, "mean_basin_volumes_Å3": {"Sr": 17.8, "Np": 16.4, "O": 15.4}}, "ground_state": {"method": "r²SCAN+U", "program": "our DFT code", "energy_above_hull_meV_per_atom": 26, "magnetic_order": "antiferromagnetic"}, "notes_on_the_results": {"notes": ["The remaining notes are on the crystal's structure and ground state.", "Another structure of this formula, one from OQMD in space group Pnma, lies 20 meV per atom below the crystal."]}, "run_times": {"this_property": ["Our DFT code, r²SCAN+U single point with Bader charges (10 atoms, 6×6×6 k-mesh, spin-polarised): 18 s on 16 vCPUs (AMD EPYC)."]}}